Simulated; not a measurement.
{"formula": "Sr8Al3", "space_group": "P-1", "property": "relaxed structure and formation energy", "method": {"name": "r²SCAN", "program": "dft", "known_error": "On alloys and other crystals with few anions or none in our tests, it missed measured formation enthalpies by 0.05 eV per atom and volumes by 1.5% on average. Its competing phases and elements may have used any of our builds. Put on one zero, their energies agreed within 0.13 meV per atom in nine of ten, but about one magnetic run in fifty ended in another state."}, "notes": ["A learned potential took the relaxation's first steps, and DFT finished it. No distortion of lower symmetry was looked for, except any that an order of spins or orbitals brings, so the crystal may be unstable against one.", "The hull is built from a list of measured and predicted phases of these elements, in the same method. Most of those were relaxed by a learned potential and then loosely by DFT, which in a few left the potential's cell as it was.", "The states at the Fermi level are averaged over about 0.1 eV.", "A label such as Sr1 counts that element's sites, in the structure's order.", "The formation energy is relative to fcc Sr (ferromagnetic in r²SCAN, unlike the real metal; the moments lower that metal by about 8 meV per Sr atom) and fcc Al.", "Our list of phases has no other structure of this formula, so none was compared."], "caution": "Some of these results are doubtful; see the notes after them.", "values": {"formation_energy_eV_per_atom": -0.113, "energy_above_hull_meV_per_atom": 30, "cohesive_energy_eV_per_atom": 2.4, "band_gap_eV": 0.0, "states_at_fermi_level_per_eV_per_atom": 0.21, "unenhanced_sommerfeld_coefficient_mJ_per_K2_per_mol_of_atoms": 0.49, "density_g_per_cm3": 2.99, "volume_Å3_per_atom": 39.5, "magnetic_order": "antiferromagnetic", "kind_of_order_is_decided_in_this_method": true, "net_moment_μB_per_formula_unit": 0.0, "dimensions_of_bonding": 3, "is_polar": false, "nearest_neighbours_Å": {"Sr–Al": 3.34}, "neighbours": {"Sr1 and Sr3": "4 Al at 3.41 to 3.98 Å and 8 Sr at 3.67 to 4.28 Å", "Sr2": "3 Al (1 at 3.44, 1 at 3.48 and 1 at 3.61 Å) and 10 Sr at 3.67 to 4.56 Å", "Sr4, Sr6 and Sr7": "4 Al at 3.34 to 3.92 Å and 8 Sr at 3.69 to 4.38 Å", "Sr5": "3 Al (1 at 3.45, 1 at 3.48 and 1 at 3.65 Å) and 9 Sr at 3.69 to 4.37 Å", "Sr8": "3 Al (1 at 3.52, 1 at 3.55 and 1 at 3.87 Å) and 11 Sr at 3.84 to 4.45 Å [1 more Al at 4.41 Å]", "Al1": "10 Sr at 3.61 to 3.78 Å", "Al2": "8 Sr at 3.37 to 3.47 Å [cube]", "Al3 and Al4": "10 Sr at 3.34 to 3.98 Å"}, "lowest_mixture_of_other_formulas": [{"formula": "Sr8Al7", "space_group": "P2_13", "share_of_atoms": 0.584, "formation_energy_eV_per_atom": -0.244, "structure_is_from": "the Materials Project"}, {"formula": "Sr", "share_of_atoms": 0.416}], "energy_above_that_mixture_meV_per_atom": 30}, "structure": {"cell": {"a": 10.168, "b": 10.207, "c": 10.291, "alpha": 98.98, "beta": 100.98, "gamma": 119.86}, "sites": [["Sr", "2i", 0.0322, 0.6999, 0.1476], ["Sr", "2i", 0.0501, 0.7155, 0.7968], ["Sr", "2i", 0.1716, 0.1211, 0.3893], ["Sr", "2i", 0.2017, 0.4923, 0.6095], ["Sr", "2i", 0.2756, 0.1514, 0.8009], ["Sr", "2i", 0.377, 0.4012, 0.1511], ["Sr", "2i", 0.4173, 0.7662, 0.3963], ["Sr", "2i", 0.4655, 0.0613, 0.17], ["Al", "1a", 0, 0, 0], ["Al", "1h", 0.5, 0.5, 0.5], ["Al", "2i", 0.1773, 0.8411, 0.5278], ["Al", "2i", 0.3272, 0.665, 0]], "relaxed_in": "r²SCAN", "before_relaxation": {"source": "a guess, made by putting other elements into another crystal's structure, and relaxing or resizing it with learned potentials", "space_group": "P-1", "cell": {"a": 10.103, "b": 10.184, "c": 10.267, "alpha": 99.04, "beta": 101.04, "gamma": 119.7}, "sites": [["Sr", "2i", 0.0287, 0.6982, 0.147], ["Sr", "2i", 0.052, 0.7171, 0.7985], ["Sr", "2i", 0.1703, 0.1187, 0.3881], ["Sr", "2i", 0.2, 0.492, 0.6083], ["Sr", "2i", 0.2772, 0.1507, 0.7996], ["Sr", "2i", 0.3771, 0.4016, 0.1489], ["Sr", "2i", 0.4143, 0.7667, 0.3949], ["Sr", "2i", 0.4631, 0.0613, 0.1678], ["Al", "1a", 0, 0, 0], ["Al", "1h", 0.5, 0.5, 0.5], ["Al", "2i", 0.1757, 0.8399, 0.5273], ["Al", "2i", 0.3272, 0.6633, 0.0013]]}}, "notes_on_the_results": {"notes": ["The relaxed crystal is itself among the listed phases, one built by analogy with a form of Ca₈Al₃.", "DFT often gives a metal weak moments that the real one lacks, so this one's may not be real."]}, "run_times": {"relaxation_and_ground_state": ["The learned potential PET-MAD, first guess at the structure, which DFT may not use (22 atoms): 17 s on 4 vCPUs (AMD EPYC).", "r²SCAN single point, 14 runs: from 14 s (22 atoms, 48 k-points, light settings) to 2.1 min (44 atoms, 24 k-points, spin-polarised, light settings) on 16 vCPUs, summing to 14 min.", "r²SCAN relaxation, 4 runs (spin-polarised): from 1.9 min (22 atoms, 5×5×5 k-mesh, 2 steps) to 4.0 min (44 atoms, 75 k-points, 2 steps) on 16 vCPUs (AMD EPYC), summing to 11 min.", "r²SCAN single point with band energies (44 atoms, 75 k-points, bands at 112 k-points, spin-polarised): 7.7 min on 16 vCPUs (AMD EPYC).", "Together these used 8.8 vCPU-hours."]}}